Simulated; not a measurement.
{"formula": "BaV2SbO8", "space_group": "P-3", "property": "band gap", "method": {"name": "HSE06, without phonons or spin–orbit coupling", "program": "dft", "known_error": "We have no test on such magnets, and in our tests on 44 magnetic insulators of 3d metals HSE06 missed the measured gap by 0.7 eV on average."}, "notes": ["The least direct gap is taken within one spin.", "HSE06's band edges were sought on its k-mesh, at points where the ground state's bands lie at or near their edges, and where its own levels pointed to a narrower gap. So a place that symmetry doesn't fix is usually taken from those bands, and is only rough.", "HSE06 with spin–orbit coupling isn't set up here for magnets.", "Spin–orbit coupling, which is left out, may change this gap.", "Coordinates of k are in the reciprocal axes of the conventional cell.", "The remaining notes are on the crystal's structure and ground state.", "r²SCAN+U can choose the wrong magnetic order, or give one to a crystal that really has none."], "caution": "The crystal's structure or ground state is in some doubt; see the notes after the results.", "structure": {"cell": {"a": 5.353, "c": 7.458}, "sites": [["Ba", "1a", 0, 0, 0], ["V", "2d", "1/3", "2/3", 0.2627], ["Sb", "1b", 0, 0, 0.5], ["O", "2d", "1/3", "2/3", 0.0417], ["O", "6g", 0.0633, 0.3229, 0.3309]], "relaxed_in": "r²SCAN+U (U = 1 eV on V)", "starting_structure": "a calculated one from the Alexandria database"}, "values": {"band_gap_eV": 0.13, "gap_type": "between opposite spins", "valence_top_at": "Γ", "conduction_bottom_at": "near k = (0.67, −0.33, 0.38)", "least_direct_gap_eV": 0.85, "least_direct_gap_at": "Γ", "band_gap_with_spin_orbit_eV": null, "sizes_of_the_largest_moments_within_atomic_spheres_μB": {"V": 0.21, "Sb": 0.11}}, "ground_state": {"method": "r²SCAN+U", "program": "dft", "energy_above_hull_meV_per_atom": 97, "band_gap_eV": 0.0, "band_gap_with_spin_orbit_eV": 0.0, "magnetic_order": "ferromagnetic", "kind_of_order_is_decided_in_this_method": false}, "notes_on_the_results": {"notes": ["The valence top is in the majority spin, and the conduction bottom in the other.", "The remaining notes are on the crystal's structure and ground state.", "The magnetic order is undecided, since the lowest states are too close to rank with confidence.", "The crystal comes out as a metal with its U, which suits insulators: a U favours moments, and an order of charges or orbitals that would open a gap can be missed."]}, "run_times": {"this_property": ["HSE06 single point with band energies, 3 runs (12 atoms, 81 k-points, spin-polarised): from 43 s (bands at 3 k-points) to 49 s (bands at 4 k-points) on 16 vCPUs (AMD EPYC), summing to 2.3 min.", "PBEsol+U single point, 2 runs (12 atoms, 18 k-points, spin-polarised): 6 s each on 4 vCPUs (AMD EPYC).", "PBEsol+U search for the lowest filling of the orbitals (12 atoms, 18 k-points, spin-polarised, light settings): 9 s on 4 vCPUs (AMD EPYC).", "Together these used 39 vCPU-minutes."]}}